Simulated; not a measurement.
{"formula": "CaAuZn2Sn", "space_group": "I4mm", "property": "Mössbauer parameters", "of": {"nucleus": "197Au"}, "method": {"name": "r²SCAN", "program": "dft", "known_error": "Those of linear gold(I) were 11 to 38% too small, and those of square-planar gold(III) up to 1.9 mm/s off, most of all where the measured one is near zero."}, "notes": ["Spin–orbit coupling is left out, which can move the gradients at and beside Au and Sn. In our tests it moved some heavy elements' by next to nothing, and Bi's in Bi₂Se₃ by over half.", "The line was fitted to shifts from −1.47 to +2.45 mm/s, so one outside that range may be further off.", "The remaining notes are on the crystal's structure and ground state.", "r²SCAN puts grey tin, the reference for Sn, about 0.1 eV per atom too far below white tin, the metal (against the real difference in Mehl et al., arXiv:2010.07168). So a metal's formation energy can be about 0.1 eV too high for each Sn atom, as our fit to measured intermetallics also finds, with a wide scatter. That changes its energy above the hull only where elemental Sn is a competing phase."], "structure": {"cell": {"a": 4.303, "c": 11.588}, "sites": [["Ca", "2a", 0, 0, 0], ["Au", "2a", 0, 0, 0.3936], ["Zn", "4b", 0, 0.5, 0.2666], ["Sn", "2a", 0, 0, 0.6259]], "relaxed_in": "r²SCAN", "starting_structure": "a guess, made by putting other elements into a known structure and scaling its cell"}, "values": {"sites": {"Au": {"isomer_shift_mm_per_s": null, "quadrupole_splitting_mm_per_s": -0.87, "Vzz_1e21_V_per_m2": -8.16, "asymmetry": 0, "Vzz_axis": "along c (towards a neighbouring Sn)"}}}, "ground_state": {"method": "r²SCAN", "program": "dft", "energy_above_hull_meV_per_atom": 59, "magnetic_order": "none"}, "notes_on_the_results": {"notes": ["The parameters are for atoms at rest. Velocities are for the γ ray of 77.3 keV. The splitting has the sign of eQVzz, for the ground level's tabulated quadrupole moment Q of +547 mb (Stone, IAEA, INDC(NDS)-0833, 2021).", "At Au the isomer shift comes out as +4.38 mm/s.", "At Au, a coarser mesh of k-points changes the quadrupole splitting by 0.05 mm/s.", "By Löwdin's projections in the DFT code, Au's d orbitals hold 9.73 electrons, and dxy + dx²−y² − (dxz + dyz)/2 − dz² is +0.02, with z along the axis of Vzz. These counts move charge from anions to cations, so they compare only between sites with like neighbours, and to about 0.03 electron. A positive imbalance makes Vzz more positive, but uneven p orbitals, which aren't counted, often outweigh it.", "The isomer shift is against a source in Pt, from the density at the nucleus by a straight line that is fitted to the measured shifts of 12 sites. It misses those by nearly a fifth of their range, so the shift isn't given as a value."]}, "run_times": {"this_property": ["r²SCAN single point with electric field gradients (5 atoms, 4,000 k-points): 1.9 min on 4 vCPUs (Intel Xeon).", "r²SCAN single point with electric field gradients on a coarser k-mesh as a check (5 atoms, 1,728 k-points): 31 s on 4 vCPUs (Intel Xeon).", "r²SCAN single point (5 atoms, 864 k-points): 13 s on 4 vCPUs (AMD EPYC).", "Together these used 10 vCPU-minutes."]}}